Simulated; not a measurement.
{"formula": "HfFeZn2", "space_group": "Cmcm", "property": "Bader charges", "method": {"name": "r²SCAN, with Bader's analysis of the density", "program": "our DFT code", "known_error": "In our tests on over 100 crystals, our DFT code's and VASP's mean charges of an element differed by 0.01 e in the median, and by about 0.3 e at most, in perchlorates, where our DFT code's match a calculation with all the electrons."}, "notes": ["A Bader charge is not an oxidation state: in a salt it's usually smaller, and in an alloy it also counts how the atoms share the space.", "Our own script averages the atoms' charges, and gives any maximum of the density on a bond between two like atoms of a non-metal or metalloid to those atoms.", "Electrons between the atoms, as in an electride, count as an atom's unless the density has a maximum there.", "The values leave out spin–orbit coupling.", "The remaining notes are on the crystal's structure and ground state.", "r²SCAN puts the magnetic metals Cr, Fe and Co too low in energy beside many of their compounds, so one that has been made can seem unstable, most of all where that element is among its competing phases.", "r²SCAN can give a metal moments that are too large, or that the real one lacks, and can choose the wrong order."], "caution": "The crystal's structure or ground state is in some doubt; see the notes after the results.", "structure": {"cell": {"a": 4.191, "b": 9.401, "c": 6.236}, "sites": [["Hf", "4c", 0, 0.0837, 0.25], ["Fe", "4c", 0, 0.793, 0.25], ["Zn", "8f", 0, 0.3727, 0.0549]], "relaxed_in": "r²SCAN", "starting_structure": "a guess, made by putting other elements into a known structure and scaling its cell"}, "values": {"mean_charges_e": {"Hf": 1.48, "Fe": -0.5, "Zn": -0.49}, "mean_basin_volumes_Å3": {"Hf": 15.2, "Fe": 15.4, "Zn": 15.4}}, "ground_state": {"method": "r²SCAN", "program": "our DFT code", "energy_above_hull_meV_per_atom": 177, "magnetic_order": "ferromagnetic", "kind_of_order_is_decided_in_this_method": false}, "notes_on_the_results": {"notes": ["The remaining notes are on the crystal's structure and ground state.", "The crystal's relaxation moved far from the starting structure.", "The magnetic order is undecided, since the lowest states are too close to rank with confidence."]}, "run_times": {"this_property": ["Our DFT code, r²SCAN single point with Bader charges (8 atoms, 960 k-points, spin-polarised): 47 s on 16 vCPUs (AMD EPYC)."]}}